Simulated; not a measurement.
{"formula": "Ag3Cu3P2S8", "space_group": "P1", "property": "effective masses", "method": {"name": "r²SCAN without spin–orbit coupling or phonons, as the bare bands' conductivity masses, averaged over each edge's carriers at 300 K", "program": "The DFT code and BoltzTraP2 26.3.1", "known_error": "In our tests against HSE06 with spin–orbit coupling, r²SCAN's mean masses were 8% off for the electrons of 12 semiconductors and 13% off for the holes of nine, which were mostly too light."}, "notes": ["A carrier's mass is the harmonic mean over directions.", "The distance to the next band is the least at one k-point, among the states within 0.1 eV of the edge.", "Coordinates of k are in the reciprocal axes of the conventional cell.", "The remaining notes are on the crystal's structure and ground state.", "r²SCAN puts Cu's and Ag's filled d levels too high, so such a compound's gap is typically 0.6 to 1.1 eV too narrow, and can close."], "structure": {"cell": {"a": 6.262, "b": 6.366, "c": 7.704, "alpha": 89.58, "beta": 89.62, "gamma": 89.49}, "sites": [["Ag", "1a", 0, 0, 0], ["Ag", "1a", 0.0078, 0.4742, 0.7402], ["Ag", "1a", 0.4841, 0.2983, 0.4911], ["Cu", "1a", 0.0024, 0.4866, 0.2463], ["Cu", "1a", 0.4876, 0.8574, 0.7514], ["Cu", "1a", 0.494, 0.8417, 0.2469], ["P", "1a", 0.4943, 0.348, 0.002], ["P", "1a", 0.9807, 0.974, 0.4921], ["S", "1a", 0.3131, 0.9353, 0.4969], ["S", "1a", 0.3624, 0.5026, 0.2162], ["S", "1a", 0.4, 0.0325, 1.0014], ["S", "1a", 0.4005, 0.5018, 0.7771], ["S", "1a", 0.8208, 0.3629, 0.0144], ["S", "1a", 0.8521, 0.8472, 0.7161], ["S", "1a", 0.859, 0.8161, 0.2782], ["S", "1a", 0.8899, 0.2847, 0.4754]], "relaxed_in": "r²SCAN", "starting_structure": "a calculated one from the Materials Project"}, "values": {"electron_mass_mₑ": 0.27, "electron_masses_by_direction_mₑ": {"at 14° from c": 0.25, "at 36° from the normal to the bc plane": 0.27, "at 34° from b": 0.29}, "electron_density_of_states_mass_mₑ": 0.26, "effective_density_of_conduction_states_at_300_K_per_cm3": 3.2e+18, "conduction_bottom_at": "Γ", "distance_to_the_next_conduction_band_eV": 0.53, "hole_mass_mₑ": 0.93, "hole_masses_by_direction_mₑ": {"at 19° from c": 0.69, "at 20° from the normal to the ac plane": 0.85, "at 9° from the normal to the bc plane": 1.7}, "hole_density_of_states_mass_mₑ": 0.94, "effective_density_of_valence_states_at_300_K_per_cm3": 2.3e+19, "valence_top_at": "zone-boundary point k = (0, 0.5, 0)", "distance_to_the_next_valence_band_eV": 0.22}, "ground_state": {"method": "r²SCAN", "program": "dft", "energy_above_hull_meV_per_atom": 6, "magnetic_order": "none"}, "run_times": {"this_property": ["r²SCAN single point with band energies, 5 runs (16 atoms, 36 k-points): from 24 s (bands at 82 k-points) to 59 s (bands at 261 k-points) on 16 vCPUs (AMD EPYC), summing to 4.0 min.", "BoltzTraP2, band interpolation and Boltzmann transport (16 atoms, 6 bands, 602 irreducible k-points): 8 s on 4 vCPUs (AMD EPYC).", "Together these used 64 vCPU-minutes."]}}